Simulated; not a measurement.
{"formula": "Sc5PTe5", "space_group": "C2/m", "property": "optical response and colour of a metal", "method": {"name": "r²SCAN+rVV10", "program": "dft", "known_error": "In our tests on 21 metals, its reflectance near 633 nm missed the measured one by 4 percentage points in the median, but by 19 to 28 in copper, TiN and AuAl₂, and in an earlier test by 38 in VN."}, "notes": ["The spectrum is that of independent particles, without local fields or spin–orbit coupling. The free electrons' damping isn't calculated, but taken as 0.1 eV. The transitions between bands are smeared by 0.1 eV, and their lifetimes, which would smooth peaks and dips, are left out.", "A reflectance is a flat surface's at normal incidence, and the colour is that of its mirror reflection in daylight. They and ε are means over polarisations. The film is free-standing and has that mean ε, and the sunlight is AM1.5G. The sphere is far smaller than the wavelength, and a value for a range is a mean over photon energy.", "The lowest plasmon is taken as the first energy at which ε₁ rises through zero with an ε₂ under 2, or under 5 if that zero is sharp. The strongest peak of energy loss can lie far higher. Over 8 eV ε₁ often grazes zero, so the plasmon can be many eV wide, and another zero could have counted. Its energy hasn't been tested against measurement."], "structure": {"cell": {"a": 12.814, "b": 5.752, "c": 8.087, "beta": 108.7}, "sites": [["Sc", "2a", 0, 0, 0], ["Sc", "4i", 0.3466, 0, 0.1541], ["Sc", "4i", 0.3499, 0, 0.693], ["P", "2b", 0, 0.5, 0], ["Te", "2d", 0, 0.5, 0.5], ["Te", "4i", 0.1639, 0, 0.8237], ["Te", "4i", 0.1729, 0, 0.3354]], "relaxed_in": "r²SCAN+rVV10", "starting_structure": "a calculated one from the Alexandria database"}, "values": {"unscreened_plasma_energy_of_free_electrons_eV": 2.96, "least_unscreened_plasma_energy_over_polarisations_eV": 2.54, "polarisation_of_plasmon_and_onset": "in the direction in which the crystal conducts best", "lowest_plasmon_eV": 16.78, "interband_onset_eV": null, "reflectance_percent": {"450 nm": 36, "550 nm": 35, "633 nm": 32, "650 nm": 32}, "permittivity_at_633_nm": {"ε1": 9.8, "ε2": 6.7}, "interband_ε2": {"0.5 eV": 3.5, "0.75 eV": 4.7, "1 eV": 7.9, "1.25 eV": 5.6, "1.5 eV": 4.7, "2 eV": 6.8, "3 eV": 9.5, "5 eV": 7.8}, "colour_CIELAB": {"L*": 66, "a*": -4, "b*": -2, "C*": 4}, "sunlight_absorbed_by_an_opaque_piece_percent": 65, "daylight_through_a_10_nm_film_percent": 42, "width_of_hyperbolic_range_eV": 0.04, "absorption_of_a_small_sphere_in_water_um2_per_um3": {"400 to 700 nm": 11, "700 to 1350 nm": 6.9}, "mean_interband_ε2_from_800_to_2500_nm": 5.6}, "ground_state": {"method": "r²SCAN+rVV10", "program": "dft", "energy_above_hull_meV_per_atom": 57, "magnetic_order": "none"}, "notes_on_the_results": {"notes": ["The free electrons' plasma energy is 2.96 eV (3.4 along b, 2.9 perpendicular to the ab plane and 2.5 along a). The plasmon is given for light polarised in the direction in which the crystal conducts best. That polarisation's ε₁ first rises through zero at 0.99 eV, but with an ε₂ of 3.2 that is too damped to count as a plasmon. With such a loss a zero counts only if its width is under a fifth of its energy, and this one's width is 0.29 eV, which depends on the assumed damping. The lowest zero that is sharp, or has little loss, is the plasmon at 16.78 eV.", "Up to 8 eV, the mean ε₂ of the transitions between bands has local peaks of 8.0 at 1.0 eV, 12 at 2.6 eV and 11 at 3.2 eV. For light polarised in the direction in which the crystal conducts best, the ε₂ of the transitions between bands is already over 1 at 0.3 eV, the lowest energy that is looked at, so no onset is given. But it falls under 1 higher up. Counting only energies below 5 eV, it stays there longest from 0.47 eV, and that stretch ends at 0.82 eV. A clear window, in which it stays under 1 just above the plasmon, is looked for only where the plasmon lies under 5 eV.", "At 633 nm, depending on the polarisation, the reflectance runs from 30 to 35%, a contrast of 5 points.", "Between 0.5 and 5 eV, a small sphere of it in water absorbs with its most prominent peak at 0.88 eV, where its cross-section for each volume is 14 μm² per μm³ and ε is −3.4 + 2.9i for the polarisation that absorbs most. By 5 eV that cross-section has risen further, to 52. The sphere's plasmon needs ε₁ near −3.5 and a small ε₂.", "From 0.57 eV to 0.98 eV, ε₁ is negative for one polarisation and positive for another, and that is the widest of several such stretches. But to count as hyperbolic it has to be larger in size than ε₂ in both, and no such range is 0.05 eV wide. Within that stretch it comes nearest at 0.88 eV, where ε is −3.4 + 2.9i along b and 11 + 9.5i perpendicular to the bc plane."]}, "run_times": {"this_property": ["r²SCAN+rVV10 single point with independent-particle optics (11 atoms, 240 k-points, 175 bands, k·p interpolation between the k-points): 61 s on 16 vCPUs (AMD EPYC)."]}}